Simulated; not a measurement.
{"formula": "TlFe2AuCl8", "space_group": "P-1", "property": "refractive index and optical absorption", "method": {"name": "r²SCAN+U+rVV10 by independent particles, moved to HSE06's gap, without excitons, local fields, phonons or spin–orbit coupling", "program": "dft", "known_error": "We have no test on magnets, and in our tests on 54 other crystals with direct gaps over 1.2 eV, it missed the refractive index measured below the gap by 3% on average."}, "notes": ["Those differ slightly, which adds to the error of any difference between the runs, and can by itself fail a check.", "In a magnet one shift for all transitions is crude, and those within an ion's own shell, which colour many such crystals, are missing. If p, d or f levels of Tl and Au form a band edge, spin–orbit coupling mixes them, which can brighten a weak or forbidden transition, though not one that parity forbids, and can shrink the spread between polarisations.", "The onsets share the error of HSE06's gap. In our tests on 44 magnetic insulators of 3d metals, HSE06 missed the measured gap, mostly an edge of absorption, by 0.7 eV on average, and was usually too wide.", "The remaining notes are on the crystal's structure and ground state.", "In our tests on five chlorides and bromides, the gap in r²SCAN with a U was up to 1.5 eV too narrow.", "With spin–orbit coupling a gap in r²SCAN+U+rVV10 is usually too narrow, so it needn't be nearer the real one than the gap without.", "r²SCAN+U+rVV10 can choose the wrong magnetic order, or give one to a crystal that really has none."], "caution": "Some of these results are doubtful; see the notes after them.", "values": {"refractive_index_at_long_wavelengths": 1.96, "electronic_permittivity": 3.84, "refractive_index_at_589_nm": 2.06, "refractive_index_at_589_nm_by_polarisation": {"at 29° from b": 1.99, "at 30° from c": 2.05, "at 60° from c": 2.14}, "birefringence_at_long_wavelengths": 0.122, "birefringence_at_589_nm": 0.15, "abbe_number": 9.4, "onset_of_direct_absorption_at_1_per_μm_eV": 2.89, "onset_above_band_gap_eV": 0.05, "onset_of_direct_absorption_at_10_per_μm_eV": 3.0, "direct_absorption_at_589_nm_per_μm": 0, "efficiency_of_an_ideal_solar_cell_0.5_μm_thick_by_direct_absorption_percent": 5.9}, "structure": {"cell": {"a": 6.501, "b": 6.592, "c": 8.839, "alpha": 75.83, "beta": 87.91, "gamma": 61.54}, "sites": [["Tl", "1a", 0, 0, 0], ["Fe", "2i", 0.3282, 0.4363, 0.762], ["Au", "1f", 0.5, 0, 0.5], ["Cl", "2i", 0.0311, 0.7974, 0.6911], ["Cl", "2i", 0.2362, 0.1977, 0.661], ["Cl", "2i", 0.3375, 0.5915, 0.3125], ["Cl", "2i", 0.3523, 0.3011, 0.0174]], "relaxed_in": "r²SCAN+U+rVV10 (U = 2.5 eV on Fe)", "starting_structure": "a calculated one from the Alexandria database"}, "ground_state": {"method": "r²SCAN+U+rVV10", "program": "dft", "energy_above_hull_meV_per_atom": 71, "magnetic_order": "antiferromagnetic"}, "notes_on_the_results": {"notes": ["Every transition is moved up by 0.84 eV, which makes the least direct gap 2.86 eV, as in HSE06. The band gap in HSE06 is 2.84 eV, and without phonons nothing is absorbed between the two.", "The transition across r²SCAN+U+rVV10's least direct gap is weak: its Kane energy 2|p|²/m is 0.02 eV, as a mean over polarisations. No transition at that point up to 3.0 eV higher has a mean Kane energy of 1 eV.", "Some polarisation reaches 1 per μm at 2.87 eV, and at 2.96 eV all of them do, a spread of 0.09 eV. The first polarisation lies at 29° from b and the last at 39° from c, 84° apart.", "Up to 10 eV, the mean ε₂, smoothed by 0.1 eV, has peaks of 1.4 at 3.1 eV, 3.3 at 4.0 eV and 4.1 at 7.3 eV.", "The mean indices, the absorption, its onsets and the efficiency are from n and k averaged over the three principal polarisations, whose permittivities are the eigenvalues of the complex tensor. The electronic permittivity is the mean of those eigenvalues in the static limit, and so needn't be the mean index squared.", "Sunlight (AM1.5G) offers 2.8 mA/cm² above the band gap of 2.84 eV, of which a film 500 nm thick on a mirror, with no reflection at its front, absorbs 2.5. With only the radiative loss of a perfect absorber with that gap, a film's efficiency would be 5.9%.", "Spin–orbit coupling, which is left out, narrows the band gap by an estimated 0.19 eV, and may move the onsets by as much. The Abbe number would be lower, with the edge so near to blue light.", "The remaining notes are on the crystal's structure and ground state.", "The crystal's relaxation began in space group C2/m with 12 atoms in the primitive cell, and didn't keep that symmetry."]}, "run_times": {"this_property": ["HSE06 single point with band energies (24 atoms, 18 k-points, bands at 9 k-points, spin-polarised): 4.0 min on 32 vCPUs (Intel Xeon).", "PBEsol+U single point (24 atoms, 6 k-points, spin-polarised): 12 s on 4 vCPUs (Intel Xeon).", "PBEsol+U single point (24 atoms, 6 k-points, spin-polarised): 6 s on 16 vCPUs (Intel Xeon).", "HSE06 single point with band energies, 2 runs (24 atoms, 18 k-points, bands at 9 k-points, spin-polarised): 12 to 20 min each on 32 vCPUs (Intel Xeon).", "PBEsol+U search for the lowest filling of the orbitals (24 atoms, 6 k-points, spin-polarised, light settings): 29 s on 4 vCPUs (Intel Xeon).", "r²SCAN+U+rVV10 single point with independent-particle optics, 2 runs (24 atoms, 72 k-points, spin-polarised): 3.2 min (1 k-point for the optics, 63 empty bands) and 59 min (135 empty bands, k·p interpolation between the k-points) on 16 vCPUs (Intel Xeon).", "Together these used 36 vCPU-hours."]}}